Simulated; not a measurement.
{"formula": "KHg2(SO3)Cl3", "space_group": "Cmc2_1", "property": "band gap", "method": {"name": "HSE06, without phonons or spin–orbit coupling, but for the values that name the coupling", "program": "dft", "known_error": "In our tests on 150 semiconductors to which it gave 1 to 4 eV, HSE06 missed the measured gap by 0.3 eV on average, and was up to about 1 eV too narrow in ionic ones."}, "notes": ["The change that spin–orbit coupling makes to the gap is from HSE06 made self-consistent with it.", "Coordinates of k are in the reciprocal axes of the conventional cell."], "values": {"band_gap_eV": 3.92, "gap_type": "indirect", "valence_top_at": "zone-boundary point k = (0.5, 0.5, 0.5)", "conduction_bottom_at": "Γ", "least_direct_gap_eV": 4.11, "least_direct_gap_at": "Γ", "band_gap_with_spin_orbit_eV": 3.92, "least_direct_gap_with_spin_orbit_eV": 4.12}, "structure": {"cell": {"a": 5.812, "b": 21.421, "c": 6.776}, "sites": [["K", "4a", 0, 0.2359, 0], ["Hg", "4a", 0, 0.06, 0.4668], ["Hg", "4a", 0, 0.4001, 0.3641], ["S", "4a", 0, 0.1682, 0.5502], ["Cl", "4a", 0, 0.0522, 0.9426], ["Cl", "4a", 0, 0.3448, 0.6578], ["Cl", "4a", 0, 0.4645, 0.0849], ["O", "4a", 0, 0.2073, 0.3743], ["O", "8b", 0.2092, 0.1775, 0.671]], "relaxed_in": "r²SCAN+rVV10", "starting_structure": "a calculated one from the Materials Project"}, "ground_state": {"method": "r²SCAN+rVV10", "program": "dft", "energy_above_hull_meV_per_atom": 55, "band_gap_eV": 3.08, "band_gap_with_spin_orbit_eV": 3.08, "magnetic_order": "none"}, "run_times": {"this_property": ["HSE06 single point with band energies, 2 runs (20 atoms, 15 k-points): 30 s (bands at 1 k-point) and 36 s (bands at 5 k-points) on 16 vCPUs (AMD EPYC).", "HSE06+SOC single point with band energies (20 atoms, 15 k-points, bands at 1 k-point): 2.1 min on 32 vCPUs (AMD EPYC).", "Together these used 85 vCPU-minutes."]}}